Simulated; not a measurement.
{"step": "Ru(CH2CHCHCH2)(PhEt)* → Ru(CH2CHCHCH)(PhEt)* + H*", "covered_by": "PhEt*, 2 in the cell, or 1.3 a nm²", "abbreviations": {"PhEt": "ethylbenzene, C8H10"}, "face": "Ru(0001)", "about": "Part of a network of reactions for the thermal atomic layer deposition of Ru on itself. The slab was cut from the crystal at rev-vdW-DF2's lattice (a = 2.711, c = 4.276 Å), and is 6.4 Å thick, with its lowest 50% of atoms held. In rev-vdW-DF2's tests of this slab with Cl, CO and an adatom, a finer k-mesh than the energies' moved an energy of adsorption by up to 0.01 eV (0.5%), a wider cell (where the site was the same) by 0.01 eV (0.6%), and more held layers by 0.07 eV (3.3%), where the percentages are of those energies' mean size.", "method": "Plane-wave PAW DFT in our DFT code. rev-vdW-DF2 made the structures and vibrations, from starts that learned potentials proposed, and r²SCAN+rVV10, optB88-vdW and RPBE are single points on those structures. optB88-vdW is close kin to rev-vdW-DF2, so their agreement shows little. RPBE has no dispersion, so it binds large fragments too weakly, to the slab and to each other. A star marks what is adsorbed. Energies are electronic, with no zero-point energy unless they say so. PET-MAD ran with D3 dispersion. The slab is Ru100, with its lowest 50 atoms held, in a cell of 1.59 nm² by 25 Å, with a dipole correction. Its k-mesh is 2×2 shifted for structures and 3×3 shifted for energies, which are extrapolated from a Gaussian smearing of 0.2 eV. Each energy had a search for lower electronic states. rev-vdW-DF2's also tested for a magnet, and the other methods have spin only where it found one. In a bond or a structure the slab's atoms are marked (s) and the layer's (l), and z is from the slab's highest atom under the layer alone. Atoms count as bonded within 1.22 times the sum of their covalent radii plus 0.1 Å, and hollows of different stacking aren't told apart. Wavenumbers are with the slab held still, so by the reduced mass the stretch of a bond to one of its atoms is too low, by up to about half where that atom is much the lighter. The layer is held still too, so the stretch of a heavy atom's bond to one of its light atoms can be several times too low. The layer's copies are spectators, and whatever the equation names is added to them. Every structure has that same count, which stay whole on the slab but are arranged anew, and its energy is taken against the layer alone, as its own search arranged it, which needn't be the lowest way. What is added can squeeze the spectators into the rest of a small cell, which can cost more than on a wide face at this coverage. Only a metal atom that is added, bare or in a complex, may bond to spectators, and not if one of its ligands is their like. Any other bond to one counts as another species, and so as another step. Whether such a layer would form, or last at a process's temperature, isn't tested here. Each reactant and product is at its lowest found, in a cell of its own with the whole layer. But Ru(CH2CHCHCH2)(PhEt)* was sought by landing the free molecule, so a lower form may lie behind a barrier. A path may pass through such a form, and the values still count from the given one.", "the_layer_alone_in_rev-vdW-DF2": {"copies_by_their_bonds": {"C to 1 Ru (×5)": 2}}, "search": "The learned potential PET-MAD began 18 scans and 40 guesses with the bonds half made, tried tops in 64 further arrangements of the spectators, and refined the lowest. A further search put DFT's top on the clean face among the spectators. DFT tried only the lowest few paths, and a lower one may exist. Moves between sites, of the spectators too, are taken to be faster than the step.", "known_errors": ["Against 15 barriers of small molecules on Ru, Rh, Ir and NiAl, derived from measurements (three are those of functionals that match molecular beams, one of them RPBE), the mean absolute error was 0.41 eV (46% of the mean size) in rev-vdW-DF2, 0.50 (55%) in r²SCAN+rVV10, 0.35 (39%) in optB88-vdW and 0.16 (18%) in RPBE. On average rev-vdW-DF2 put the 7 from the gas 0.56 eV (77%) too low, the 5 splittings on the surface 0.29 eV (31%) too low and the 3 recombinations 0.28 eV (22%) too high. In rev-vdW-DF2, 29 differences between them of over 0.2 eV (0.87 on average) were 58% off, and 86% had the right sign. So rev-vdW-DF2 missed our pass mark (0.2 eV and 25%, with differences under 50% off and 85% right in sign). RPBE met it. Trends between faces are barely tested. No measured case had a halogen, a precursor or a large ligand, or was on Mo or a silicide.", "In all 26 whole reactions that were checked against tabulated enthalpies (of metal halides, carbonyls and RuO₄), all four methods put the way from the gaseous precursor to the film too far uphill, by a mean 1.6 to 1.9 eV a molecule (47% to 57% of the mean size). Their spread doesn't show this error, and how it's shared among the steps is unknown.", "That check is of clean faces. Among spectators only two values were checked, water's binding among O on Ru and CO's barrier to burning among O on Rh (with 0.44 of a layer, against the measured 0.5), and the mean absolute error was 0.18 eV (20% of the mean size) in rev-vdW-DF2, 0.33 (37%) in r²SCAN+rVV10, 0.18 (21%) in optB88-vdW and 0.27 (30%) in RPBE. These are too few for a pass.", "A lower arrangement may exist. A fragment that is no step's reactant has seldom had such a start.", "Of 161 random states and tops on covered faces, a search twice as long from another seed found one lower by over 0.1 eV for 29 (18%), by 1.12 eV at most, and only a higher one for 25. It found one for 1 of the 2 that had none.", "In 14 random cases with no spin in the narrower cells, VASP's r²SCAN+rVV10 gave the saddles' heights over their two ends within 0.008 eV of this program's on average (1.0% of their mean size), and 0.04 eV at worst."], "outcome": "The top is a saddle that was converged on DFT's forces, with a negative curvature along its mode. DFT relaxations from its two sides gave the structures before and after it. Those could stop at 0.05 eV/Å, so either may be a shelf and no true minimum.", "top_above_the_reactants_eV": {"covered": {"rev-vdW-DF2": 0.34, "r²SCAN+rVV10": 0.26, "optB88-vdW": 0.53, "RPBE": 0.67, "range": "0.41 eV, 91% of their mean size (0.27 eV without RPBE)"}, "clean": {"rev-vdW-DF2": 0.45, "r²SCAN+rVV10": 0.45, "optB88-vdW": 0.56, "RPBE": 0.59}}, "top_above_the_free_molecule_eV": {"covered": {"rev-vdW-DF2": -2.3, "r²SCAN+rVV10": -2.8, "optB88-vdW": -2.11, "RPBE": 1.38, "range": "4.18 eV, 195% of their mean size (0.69 eV without RPBE)", "signs": "differ, but only by RPBE's"}, "clean": {"rev-vdW-DF2": -3.07, "r²SCAN+rVV10": -3.56, "optB88-vdW": -2.86, "RPBE": -0.15}}, "rise_of_the_top_from_the_clean_face_eV": {"rev-vdW-DF2": 0.77, "r²SCAN+rVV10": 0.76, "optB88-vdW": 0.75, "RPBE": 1.53, "range": "0.78 eV, 82% of their mean size (0.02 eV without RPBE)", "signs": "agree"}, "entrance": "PET-MAD pressed the molecule through the layer onto the slab and lifted it off in several ways, and DFT relaxed only the highest point of the lowest one or two, with the height of its centre held and springs that keep its bonds from stretching far, which can raise it. A point whose layer then moved by over 0.8 Å is passed over, so the easiest way in may be lower. It lay 6.3 Å from the slab, and at -0.12 eV against the free molecule in rev-vdW-DF2. So no clear barrier over the gas was seen, but the potential may hide one further in. The layer moved by up to 0.7 Å in that relaxation, so a point further in may lie higher.", "rates": {"about": "By transition-state theory, at kT/h over the highest in free energy of the top and the two sides, with no tunnelling, diffusion or count of equivalent paths. Where two fragments meet, a constant is per site, and is to be multiplied by both coverages. The adsorbate's atoms vibrate harmonically on a rigid slab, with imaginary modes and those under 50 cm⁻¹ raised to that, which understates the entropy of what is loosely bound. They leave out the layer's own vibrations and the entropy of its arrangements. The products apart have no energy here, so no rise to them is counted.", "°C": [200, 300, 400], "forward": {"rev-vdW-DF2_zero_point_change_to_the_top_eV": -0.22, "rev-vdW-DF2_prefactor_over_the_top_at_300_°C_per_s": "8.8e+11", "log10_rate_constant_per_s": {"rev-vdW-DF2": [10.6, 10.9, 11.1], "r²SCAN+rVV10": [11.5, 11.6, 11.7], "optB88-vdW": [8.6, 9.2, 9.7], "RPBE": [7.1, 8.0, 8.6], "range": [4.4, 3.6, 3.1], "range_without_RPBE": [2.9, 2.4, 2.0]}}, "from_the_gas": {"about": "Of an ideal gas that is trapped at every collision, and then either leaves or takes this step, on 15 sites a nm². It assumes a free way to where the path begins, which may be a ready hole in the layer, so the real chance may be orders of magnitude lower.", "collisions_per_site_and_s_at_10_Pa": [5000.0, 4500.0, 4200.0], "log10_chance_per_collision_if_the_way_in_is_free": {"rev-vdW-DF2": [0.0, 0.0, 0.0], "r²SCAN+rVV10": [0.0, 0.0, 0.0], "optB88-vdW": [0.0, 0.0, 0.0], "RPBE": [-18.3, -16.2, -14.6], "range": [18.3, 16.2, 14.6], "range_without_RPBE": [0.0, 0.0, 0.0]}}}, "in_rev-vdW-DF2": {"apart": {"Ru(CH2CHCHCH2)(PhEt)*": "Ru to 3 Ru; C to 1 Ru (×6)", "H*": "H to 3 Ru"}, "along_the_path": {"before": {"eV_against_the_top_on_the_structures_mesh": -0.12, "parting_C9–H10_Å": 1.19, "bonded": "Ru to 4 Ru; C to 3 Ru; H to 1 Ru (×2); C to 1 Ru (×3); C to 2 Ru"}, "top": {"eV_against_the_top_on_the_structures_mesh": 0.0, "parting_C9–H10_Å": 1.49, "bonded": "Ru to 4 Ru; C to 1 Ru (×4); H to 1 Ru (×3); C to 3 Ru; C to 2 Ru"}, "after": {"eV_against_the_top_on_the_structures_mesh": -0.75, "parting_C9–H10_Å": 3.07, "bonded": "Ru to 4 Ru; C to 1 Ru (×4); H to 1 Ru (×2); C to 3 Ru; H to 3 Ru; C to 2 Ru"}}, "at_the_top": {"bonds_to_the_slab_Å": {"Ru1–Ru(s)": [2.51, 2.51, 2.92, 3.07], "C2–Ru(s)": [2.52], "H4–Ru(s)": [1.96], "C9–Ru(s)": [2.13, 2.18, 2.31], "H10–Ru(s)": [1.68], "H11–Ru(s)": [1.87], "C19–Ru(s)": [2.42], "C24–Ru(s)": [2.39], "C26–Ru(s)": [2.15], "C28–Ru(s)": [2.36, 2.4]}, "own_bonds_Å": {"Ru1–C2": 2.14, "C2–H4": 1.15, "Ru1–C5": 2.12, "C2–C5": 1.45, "Ru1–C7": 2.21, "C5–C7": 1.43, "C7–C9": 1.48, "C9–H11": 1.19, "C12–C16": 1.54, "C16–C19": 1.51, "Ru1–C20": 2.08, "C19–C20": 1.46, "Ru1–C22": 2.17, "C20–C22": 1.45, "C22–C24": 1.47, "C24–C26": 1.43, "C19–C28": 1.45, "C26–C28": 1.46}, "bader_charge_e": -0.87, "bader_charges_e": {"Ru1": 0.46, "C2": -0.21, "C5": -0.1, "C7": -0.09, "C9": -0.33, "C12": 0.02, "C16": 0.06, "C19": -0.08, "C20": -0.11, "C22": -0.1, "C24": -0.09, "C26": -0.12, "C28": -0.18}, "work_function_eV": {"the_layer_alone": 3.92, "with_it": 3.45}, "wavenumbers_cm-1": "753i 70 89 98 101 118 137 142 150 167 182 197 209 269 278 314 327 363 368 401 427 463 482 507 510 546 555 559 637 658 712 730 735 771 775 786 809 824 835 851 859 889 927 930 949 974 976 1027 1042 1065 1067 1122 1127 1132 1171 1193 1233 1269 1304 1314 1327 1340 1348 1353 1366 1372 1404 1409 1437 1449 1459 1838 2056 2340 2704 2789 2935 2979 2982 2995 2996 2999 3006 3012 3028 3029 3043", "to_the_nearest_spectators_Å": ["H17–H(l) 1.94", "H29–H(l) 2.05"], "structure_Å": "Ru1 0.00 0.00 1.98; C2 -1.82 -1.00 2.52; H3 -2.63 -0.44 2.99; H4 -2.26 -1.83 1.85; C5 -0.73 -1.42 3.37; H6 -0.74 -1.19 4.44; C7 0.45 -2.00 2.80; H8 1.31 -2.11 3.48; C9 0.56 -2.72 1.51; H10 -0.59 -3.66 1.67; H11 1.50 -3.42 1.71; C12 4.03 1.38 4.41; H13 4.99 0.94 4.72; H14 4.17 2.47 4.34; H15 3.30 1.20 5.22; C16 3.55 0.78 3.09; H17 3.37 -0.30 3.22; H18 4.34 0.87 2.31; C19 2.28 1.43 2.58; C20 1.07 1.16 3.34; H21 1.18 0.67 4.32; C22 -0.12 1.91 3.00; H23 -0.97 1.85 3.70; C24 0.03 3.22 2.34; H25 -0.74 3.96 2.57; C26 1.33 3.70 2.05; H27 1.61 4.74 2.27; C28 2.41 2.72 1.94; H29 3.44 3.16 1.98; Ru(s) -2.04 -1.18 0.02; Ru(s) 0.74 -1.25 -0.07; Ru(s) -0.70 1.19 -0.11; Ru(s) 2.02 1.13 0.19; Ru(s) -0.69 -3.56 0.01; Ru(s) 2.02 -3.55 -0.08; Ru(s) 0.61 3.49 0.04; Ru(s) 3.38 3.46 -0.08; H(l) 3.95 -1.97 2.40; H(l) 5.40 2.90 2.54"}}, "notes": ["In RPBE the reactant lies above the free molecule at this structure, so barriers and rates from that state mean little there."], "doubts": ["Some of these results are doubtful; see the notes after them."], "notes_on_the_results": {"doubts": ["Ru(CH2CHCHCH2)(PhEt)* has a ring that lies on the surface, and holds its Ru by only one carbon, so it's well on the way to splitting.", "Ru(CH2CHCHCH2)(PhEt)* on the clean face is 0.16 eV higher in rev-vdW-DF2 in the lowest pose found with no bond past the usual limit."]}, "run_times": ["a search for a fragment's layers with the learned potential PET-MAD (208 atoms): 3,954 s on 16 vCPUs (AMD EPYC).", "anneals by molecular dynamics, and relaxations with a learned potential, and not DFT (136 atoms): 114 s on one shared H100.", "relaxations with a learned potential, and not DFT (136 atoms): 2 s on one shared H100.", "rev-vdW-DF2 relaxation of a slab in our DFT code, 4 runs (136 atoms): 252 to 344 s each on 16 vCPUs (AMD EPYC).", "rev-vdW-DF2 single point on a slab in our DFT code, with a search for lower electronic states, 3 runs (136 to 165 atoms): 80 to 2,406 s each on 16 vCPUs (AMD EPYC, Intel Xeon).", "a search for a fragment's poses with the learned potential PET-MAD (129 atoms): 1,349 s on 16 vCPUs (AMD EPYC).", "a search for a step's saddles with the learned potential PET-MAD, 3 runs (129 to 165 atoms): 754 to 2,928 s each on 16 vCPUs (AMD EPYC, Intel Xeon).", "a search for a fragment's poses among spectators with the learned potential PET-MAD (165 atoms): 1,856 s on 16 vCPUs (AMD EPYC).", "rev-vdW-DF2 search for a saddle and its ends in our DFT code, with the learned potential PET-MAD choosing the steps, 2 runs (165 atoms): 1,915 to 1,990 s each on 16 vCPUs (AMD EPYC, Intel Xeon).", "r²SCAN+rVV10 single point on a slab in our DFT code, with a search for lower electronic states, 2 runs (136 to 165 atoms): 437 to 550 s each on 16 vCPUs (AMD EPYC, Intel Xeon).", "optB88-vdW single point on a slab in our DFT code, with a search for lower electronic states, 2 runs (136 to 165 atoms): 119 to 120 s each on 16 vCPUs (AMD EPYC).", "RPBE single point on a slab in our DFT code, with a search for lower electronic states, 2 runs (136 to 165 atoms): 96 to 109 s each on 16 vCPUs (AMD EPYC, Intel Xeon).", "rev-vdW-DF2 force constants of an adsorbate by finite differences in our DFT code, 5 runs (165 atoms): 1,376 to 4,638 s each on 16 vCPUs (AMD EPYC, Intel Xeon)."]}